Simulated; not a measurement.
{"formula": "LiMg(NH3)2(BH4)3", "space_group": "P6_3/m", "property": "Seebeck coefficient against doping and temperature", "of": {"carriers": "holes"}, "method": {"name": "Boltzmann equation at a constant relaxation time, on r²SCAN's bands with spin–orbit coupling", "program": "The DFT code and BoltzTraP2 26.3.1", "known_error": "In our only tests with gaps over 1 eV in r²SCAN, on three oxides and TiCoSb, whose gaps reach 2.2 eV, it fell short of all 14 measured coefficients, typically by a third."}, "notes": ["BoltzTraP2 interpolated the bands from 30 k-points that symmetry leaves distinct, and misses further points near the edges by about 6 meV.", "Each mass is that of one parabolic band with as many holes and the same conductivity or Seebeck coefficient.", "The values without an axis are for grains of all orientations side by side.", "While one sign of carrier conducts, the coefficient depends on how the relaxation time changes with energy, and not on its length. The second set of values has scattering in proportion to the density of states, which in doped crystals missed measurements by more, nearly always falling short, and sometimes had the wrong sign.", "Doping only moves the Fermi level in the static crystal's bands, which is crude at 10²¹ per cm³. Phonon drag and polarons are left out, and whether the crystal can be so doped or so heated isn't calculated.", "The remaining notes are on the crystal's structure and ground state.", "The gap in r²SCAN is typically 20 to 30% too narrow, by our tests."], "caution": "Some of these results are doubtful; see the notes after them.", "structure": {"cell": {"a": 7.778, "c": 7.845}, "sites": [["Li", "2b", 0, 0, 0], ["Mg", "2c", "1/3", "2/3", 0.25], ["B", "6h", 0.0567, 0.3061, 0.25], ["N", "4f", "1/3", "2/3", 0.5205], ["H", "6h", 0.0313, 0.4496, 0.25], ["H", "6h", 0.1247, 0.7674, 0.25], ["H", "12i", 0.0221, 0.7881, 0.6216], ["H", "12i", 0.227, 0.6921, 0.5698]], "relaxed_in": "r²SCAN", "starting_structure": "a calculated one from the Open Quantum Materials Database"}, "values": {"net_doping_per_cm3": [1e+18, 1e+19, 1e+20, 1e+21], "seebeck_coefficient_microvolt_per_K": {"300 K": [680, 482, 291, 141], "600 K": [794, 596, 399, 210], "900 K": [848, 650, 452, 258]}, "seebeck_coefficient_with_scattering_by_density_of_states_microvolt_per_K": {"300 K": [584, 387, 194, 39], "600 K": [705, 507, 311, 128], "900 K": [780, 581, 384, 195]}, "seebeck_coefficient_by_axis_microvolt_per_K": {"a": {"300 K": [685, 487, 297, 153], "600 K": [795, 597, 400, 209], "900 K": [843, 644, 446, 251]}, "c": {"300 K": [667, 469, 277, 111], "600 K": [790, 592, 396, 212], "900 K": [862, 664, 466, 275]}}, "conductivity_over_relaxation_time_1e18_per_ohm_m_s": {"300 K": [0.0059, 0.059, 0.57, 4.4], "600 K": [0.0034, 0.034, 0.33, 2.9], "900 K": [0.0024, 0.024, 0.24, 2.2]}, "conductivity_over_relaxation_time_by_axis_1e18_per_ohm_m_s": {"a": {"300 K": [0.0062, 0.062, 0.59, 4.8], "600 K": [0.0037, 0.037, 0.36, 3.2], "900 K": [0.0026, 0.026, 0.25, 2.4]}, "c": {"300 K": [0.0054, 0.054, 0.51, 3.7], "600 K": [0.0028, 0.028, 0.27, 2.3], "900 K": [0.002, 0.02, 0.2, 1.9]}}, "fermi_level_below_the_valence_band_top_eV": {"300 K": [-0.14, -0.08, -0.02, 0.06], "600 K": [-0.36, -0.24, -0.12, 0.01], "900 K": [-0.6, -0.42, -0.24, -0.06]}, "conductivity_mass_in_electron_masses": {"300 K": [4.8, 4.8, 5.0, 6.4], "600 K": [8.4, 8.4, 8.5, 9.6], "900 K": [12, 12, 12, 13]}, "seebeck_mass_in_electron_masses": {"300 K": [4.2, 4.2, 4.4, 5.6], "600 K": [5.1, 5.1, 5.1, 5.2], "900 K": [5.2, 5.2, 5.2, 5.2]}, "highest_power_factor_over_relaxation_time_1e10_W_per_m_K2_s": {"300 K": 8.8, "600 K": 13, "900 K": 15}, "doping_at_that_power_factor_per_cm3": {"300 K": 1e+21, "600 K": 1e+21, "900 K": 1e+21}, "seebeck_coefficient_at_that_power_factor_microvolt_per_K": {"300 K": 141, "600 K": 210, "900 K": 258}, "gap_of_these_bands_eV": 6.99}, "ground_state": {"method": "r²SCAN", "program": "dft", "energy_above_hull_meV_per_atom": 0, "magnetic_order": "none"}, "notes_on_the_results": {"notes": ["The bands have a gap of 6.99 eV, against a gap of 6.99 eV without spin–orbit coupling.", "Within 0.3 eV of their top, the valence bands have maxima at Γ (one valley), at a point near k = (0.27, 0.02, 0.1) (6 valleys, 0.11 eV lower), at M (one valley, 0.16 eV lower), at M (3 valleys, 0.23 eV lower) and further off at other points. Here k is in the reciprocal axes of the conventional cell. Valleys with a barrier of under 15 meV between them count as one.", "The highest power factor is sought among the dopings of 10¹⁷ to 10²¹ per cm³ that give the coefficient the carriers' own sign, and leave the Fermi level within 0.5 eV of the gap. At 300, 600 and 900 K it is still rising at one of those limits.", "The remaining notes are on the crystal's structure and ground state.", "The crystal's relaxation began in space group P6_3 with 50 atoms in the primitive cell, and ended within 0.03 Å of the higher symmetry of space group P6_3/m."]}, "run_times": {"this_property": ["r²SCAN+SOC single point with band energies, 2 runs (50 atoms, 3×3×3 k-mesh): 21 s (bands at 15 k-points) and 40 s (bands at 39 k-points) on 16 vCPUs (AMD EPYC).", "BoltzTraP2, band interpolation and Boltzmann transport (50 atoms, 19 bands, 30 irreducible k-points): 5 s on 4 vCPUs (AMD EPYC).", "BoltzTraP2, band interpolation and search for valleys (50 atoms, 19 bands, 30 irreducible k-points): 3 s on 4 vCPUs (AMD EPYC).", "Together these used 17 vCPU-minutes."]}}